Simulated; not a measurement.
{"formula": "Ca3GeN", "space_group": "Pm-3m", "property": "optical response and colour of a metal", "method": {"name": "r²SCAN", "program": "dft", "known_error": "In our tests on 21 metals, its reflectance near 633 nm missed the measured one by 4 percentage points in the median, but by 19 to 28 in copper, TiN and AuAl₂, and in an earlier test by 38 in VN."}, "notes": ["The spectrum is that of independent particles, without local fields or spin–orbit coupling. The free electrons' damping isn't calculated, but taken as 0.1 eV. The transitions between bands are smeared by 0.1 eV, and their lifetimes, which would smooth peaks and dips, are left out.", "A reflectance is a flat surface's at normal incidence, and the colour is that of its mirror reflection in daylight. They and ε are means over polarisations. The film is free-standing and has that mean ε, and the sunlight is AM1.5G. The sphere is far smaller than the wavelength, and a value for a range is a mean over photon energy. The dip is the lowest clear local minimum from 390 to 750 nm, and its place is only rough.", "These are the figures of the magnetic order that is given, and can change much with that order. The plasma energy and colour can be far off if the moments are false.", "The lowest plasmon is taken as the first energy at which ε₁ rises through zero with an ε₂ under 2, or under 5 if that zero is sharp. The strongest peak of energy loss can lie far higher."], "caution": "The crystal's structure or ground state is in some doubt; see the notes after the results.", "structure": {"cell": {"a": 4.792}, "sites": [["Ca", "3c", 0, 0.5, 0.5], ["Ge", "1a", 0, 0, 0], ["N", "1b", 0.5, 0.5, 0.5]], "relaxed_in": "r²SCAN", "starting_structure": "a measured one from the Crystallography Open Database"}, "values": {"unscreened_plasma_energy_of_free_electrons_eV": 2.92, "lowest_plasmon_eV": 6.59, "interband_onset_eV": null, "reflectance_percent": {"450 nm": 25, "550 nm": 16, "633 nm": 11, "650 nm": 12}, "permittivity_at_633_nm": {"ε1": 2.6, "ε2": 2.0}, "dip_in_reflectance": {"wavelength_nm": 620, "reflectance_percent": 10}, "interband_ε2": {"0.5 eV": 9.5, "0.75 eV": 17, "1 eV": 11, "1.25 eV": 5.1, "1.5 eV": 3.3, "2 eV": 1.6, "3 eV": 4.9, "5 eV": 5.9}, "colour_CIELAB": {"L*": 46, "a*": -5, "b*": -17, "C*": 18}, "sunlight_absorbed_by_an_opaque_piece_percent": 68, "daylight_through_a_10_nm_film_percent": 81, "absorption_of_a_small_sphere_in_water_um2_per_um3": {"400 to 700 nm": 7.7, "700 to 1350 nm": 19}, "mean_interband_ε2_from_800_to_2500_nm": 9.7}, "ground_state": {"method": "r²SCAN", "program": "dft", "energy_above_hull_meV_per_atom": 0, "magnetic_order": "ferromagnetic", "kind_of_order_is_decided_in_this_method": false}, "notes_on_the_results": {"notes": ["The mean ε₁ first rises through zero at 1.52 eV, but with an ε₂ of 3.5 that is too damped to count as a plasmon. With such a loss a zero counts only if its width is under a fifth of its energy, and this one's is 1.00 eV. The lowest zero that is sharp, or has little loss, is the plasmon at 6.59 eV.", "Up to 8 eV, the mean ε₂ of the transitions between bands has local peaks of 17 at 0.7 eV, 18 at 4.3 eV and 3.6 at 7.6 eV. It is already over 1 at 0.3 eV, the lowest energy that is looked at, so no onset is given. A clear window, in which it stays under 1 just above the plasmon, is looked for only where the plasmon lies under 5 eV.", "Between 0.5 and 5 eV, a small sphere of it in water absorbs with its most prominent peak at 1.34 eV, where its cross-section for each volume is 31 μm² per μm³ and ε is −2.1 + 4.2i. By 5 eV that cross-section has risen further, to 90. The sphere's plasmon needs ε₁ near −3.5 and a small ε₂.", "The remaining notes are on the crystal's structure and ground state.", "The magnetic order is undecided, since the lowest states are too close to rank with confidence. DFT often gives a metal weak moments that the real one lacks, so this one's may not be real."]}, "run_times": {"this_property": ["r²SCAN single point with independent-particle optics (5 atoms, 864 k-points, 47 empty bands, spin-polarised): 2.3 min on 4 vCPUs (AMD EPYC)."]}}